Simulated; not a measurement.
{"formula": "Ba3AmRu2O9", "space_group": "P6_3/mmc", "property": "magnetic ordering temperature, exchange couplings and magnons", "method": {"name": "r²SCAN linear response, with a classical Monte Carlo", "program": "The DFT code and UppASD 6.0.2", "known_error": "Our tests had too few crystals with such spins to give its error, but a weak ferromagnet's temperature can be over ten times too high."}, "notes": ["These values belong to the calculated collinear order, which may well not be the real one, and another order would have others.", "The spins are turned slightly, with all the electrons free to relax, and the energy is mapped on E = −Σ J e·e over pairs of unit vectors, so a positive J favours parallel spins.", "The response is on a k-mesh of 324 points, with 312 empty bands and a smearing of 0.1 eV.", "The Curie–Weiss temperature is much rougher than an ordering temperature, and can have the wrong sign where couplings compete.", "An element's sites are numbered as they come in the structure.", "The remaining notes are on the crystal's structure and ground state.", "Nearly all the compounds of Am from which the hull is built are copies of like elements' compounds, so a missing competing phase is likelier than usual.", "A partly filled 5f shell has several states in r²SCAN, and a calculation can end in one that is up to 0.1 eV per atom above the lowest, with another gap and another ranking of the magnetic orders. In our tests against measurement, r²SCAN bound trivalent americium too weakly, by about 0.8 eV for each Am atom, and tetravalent by 0.4. So it can make americium divalent where it really isn't.", "The ground state's moments on americium are the spins alone, without the orbital moments that spin–orbit coupling brings. In trivalent americium, the usual kind, the orbital moment cancels the spin, so americium may really have no moment.", "r²SCAN puts the filled 5f levels of americium too high and the empty ones too low, which can close a gap, and then makes its magnetic order unreliable.", "Without a U, r²SCAN can turn an insulating oxide or halide with moments into a metal.", "The magnetic orders were compared without spin–orbit coupling, which is strong on Ru, and can change which is lowest.", "r²SCAN can give a metal moments that are too large, or that the real one lacks, and can choose the wrong order."], "caution": "Some of these results are doubtful; see the notes after them.", "values": {"curie_temperature_K": null}, "structure": {"cell": {"a": 5.937, "c": 14.608}, "sites": [["Ba", "2b", 0, 0, 0.25], ["Ba", "4f", "1/3", "2/3", 0.1024], ["Am", "2a", 0, 0, 0], ["Ru", "4f", "1/3", "2/3", 0.6618], ["O", "6h", 0.5117, 0.0234, 0.25], ["O", "12k", 0.1758, 0.3516, 0.5889]], "relaxed_in": "r²SCAN", "starting_structure": "a guess, made by putting other elements into another crystal's structure, with its cell estimated from like compounds, by learned potentials and a fit to DFT's volumes"}, "ground_state": {"method": "r²SCAN", "program": "dft", "energy_above_hull_meV_per_atom": 0, "magnetic_order": "ferrimagnetic"}, "notes_on_the_results": {"notes": ["Because of the f moments of Am, none of the figures below is given as a value.", "An oxide or a halide without a gap is often a false metal, whose couplings can be far from the real crystal's.", "In this calculation it is a metal. Its spins are Am 5.36 and Ru 2.17 μB, with what they induce around them. The moment on O2 (0.13 μB) counts as induced, and not as a spin. Spin–orbit coupling is left out, and the functional describes the f moments of Am badly, so what follows may be far from the truth.", "The chief couplings in meV, each with the first atom's number of such neighbours and how their spins lie: Ru–Ru +97.3 (1 at 2.58 Å, parallel), −5.7 (3 at 5.84 Å, parallel); Am–Ru −31.2 (6 at 4.16 Å, opposed), +2.4 (6 at 6.01 Å, opposed).", "All of one atom's couplings add up to: Am +170, Ru +167 meV. In such a sum each counts as positive where it favours this order. The model fades them out between 7 and 14 Å, and each sum is of the faded ones, though the chief couplings are given whole. In the model, parallel spins lie 116 meV per spin above this order, with the structure held.", "In the model this order is stable against every small turn, so no spiral, canting or other order lies lower.", "In a classical Monte Carlo (UppASD) it orders at 363 K, against 648 K in mean field. The Curie–Weiss temperature is −346 K. In a ferrimagnet the Curie–Weiss temperature describes only the susceptibility far above the transition, and says little about the transition itself.", "Magnons, by UppASD's linear spin-wave theory without anisotropy: their band is 252 meV wide, and the stiffness D of ħω = Dq² is 1810 meV Å². That is an exchange stiffness A of 3.3 pJ/m. The higher magnons would be broadened by the electrons' spin flips.", "The remaining notes are on the crystal's structure and ground state.", "Spin–orbit coupling takes the ground state's density of states at the Fermi level from 0.13 to 0.00 per eV per atom."]}, "run_times": {"this_property": ["r²SCAN single point (30 atoms, 50 k-points, spin-polarised, light settings): 2.6 min on 4 vCPUs (Intel Xeon).", "r²SCAN single point with exchange couplings (30 atoms, 324 k-points, spin-polarised): 1.9 h on 32 vCPUs (Intel Xeon).", "UppASD, classical Heisenberg Monte Carlo temperature scan with the model's ground state and spin waves (6 spins and 468 couplings per cell, supercells of some thousands of spins): 26 s on 16 vCPUs (AMD EPYC).", "Together these used 61 vCPU-hours."]}}